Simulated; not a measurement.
{"title": "The residual resistivity of Al (fcc) with Ni on sites of Al, 12.0 for each 100 of all its sites", "composition, at.%": {"Al": 88.0, "Ni": 12.0}, "the perfect crystal": "Al (fcc), Fm-3m (225)", "series": ["The residual resistivity of Al (fcc) with Ni on sites of Al", "The residual resistivity of Al (fcc) with defects, about 12 for each 100 of all the crystal's sites", "The residual resistivity of metals with Ni on sites of the host, about 12 for each 100 of all the crystal's sites"], "method": "The Kubo–Greenwood formula, summed by our own script on the levels and velocities of plane-wave PAW DFT in VASP 6.6.1, in r²SCAN, PBEsol and LDA, all on structures that PBEsol relaxed at 400 eV on 2×2×2 k-points. Each method has one self-consistent run on each cell, on 8 other inequivalent k-points, at 400 eV, with a Gaussian smearing of 0.1 eV and the PBE PAW datasets Al and Ni. These cells have no spin, since PBEsol, begun with parallel moments, had kept none over 0.15 μB by the end of its relaxation, though its iterations can lose weak ones. A periodic cell conducts perfectly by itself, so each one's conductivity, as a mean over directions, was summed with an added scattering rate η of 0.1 to 0.5 eV (a Lorentzian's half width), and fitted to 1/(ρ + aη) + cη. The result is the cells' mean ρ, and the extrapolation is our own. The atoms are at rest, so it leaves out phonons, as well as grain boundaries, surfaces, spin–orbit coupling and localisation beyond the cell.", "structures found by": "Three supercells of different shapes each had 208 Al sites. In each, 25 random Al atoms were replaced by Ni. Each cell was shaken and relaxed on the learned potential PET-MAD, and PBEsol then relaxed its atoms and its cell. The disorder is frozen in, and wasn't annealed. We didn't calculate whether the crystal would hold so much, or would hold it in this form, so a real film may instead have other defects, clusters or a second phase.", "our tests": "We compared about 680 of our results with about 3 defects for each 100 sites, in PBEsol, with the dilute limit by another method and program, which they needn't match exactly. In hosts with ample carriers, about 530 defects with no spin gave a median of 0.99 times that limit, with four fifths between 0.78 and 1.22 times, and all between 0.3 and 2.5. Another 70 weak scatterers, whose limit is under 5 µΩ·cm, gave 0.8 to 2.3 times, and 34 that were run with spin 0.2 to 1.9. In semimetals and other hosts with few carriers, 46 gave 0.1 to 3.3 times. That leaves out the cases that we call unresolved and ten whose guests lay in another place, and no larger amount was compared. The functionals share these errors, so their spread is no bound on them.", "lab check": "This method narrowly passed its lab check on crystals. r²SCAN (or PBEsol, for three with moments) was off by a factor of 1.32 on average, where our limit for passing is 1.35, against the measured residual resistivities of 21 crystals with 2 to 26% of vacancies or solutes. It gave 0.6 to 1.3 times the measured value, but 3.5 times for one nitride whose perfect crystal is unstable. It put in the right order all ten pairs that differ only in amount, and whose measured values differ by over 20%. None had interstitials or exchanged atoms, and none was of NiAl, TiN, Ru, Mo, Rh or Ir.", "results": {"r²SCAN": {"the residual resistivity, in µΩ·cm": 21.8, "the same from each cell alone, µΩ·cm": [20.9, 22.9, 21.8], "the same from η of 0.2 to 0.6 eV, µΩ·cm": 22.6, "the same for the perfect crystal, which should give zero, µΩ·cm": 0.0, "states at the Fermi level, per eV and atom": 0.38, "the perfect crystal's states there": 0.41}, "PBEsol": {"the residual resistivity, in µΩ·cm": 20.0, "the same from each cell alone, µΩ·cm": [19.2, 21.1, 19.8], "the same from η of 0.2 to 0.6 eV, µΩ·cm": 20.8, "the same for the perfect crystal, which should give zero, µΩ·cm": 0.1, "states at the Fermi level, per eV and atom": 0.4, "the perfect crystal's states there": 0.43}, "LDA": {"the residual resistivity, in µΩ·cm": 19.4, "the same from each cell alone, µΩ·cm": [18.5, 20.4, 19.2], "the same from η of 0.2 to 0.6 eV, µΩ·cm": 20.1, "the same for the perfect crystal, which should give zero, µΩ·cm": 0.1, "states at the Fermi level, per eV and atom": 0.4, "the perfect crystal's states there": 0.42}}, "the methods' range, as % of their mean": 12, "the resistivity over the number of defects for each 100 of all the sites, µΩ·cm": {"r²SCAN": 1.8, "PBEsol": 1.7, "LDA": 1.6}, "each element's rough share of the states at the Fermi level within the atoms' spheres, in r²SCAN, %": {"Al": 50, "Ni": 50}, "the relaxed cells, in PBEsol": {"density, g/cm³": 3.39, "the perfect crystal's density, g/cm³": 2.76, "swelling over the perfect crystal with as many sites, % by volume (unsure by 0.5 points or more)": -7.0, "the largest principal strain of any cell against the perfect crystal, at equal volumes, % (unsure by up to 2 points)": 0.9, "rms move of the atoms from their sites, Å": 0.15, "shortest and typical distance from an atom of the first element to the nearest of the second, Å": {"Ni–Ni": [2.78, 3.04], "Ni–Al": [2.44, 2.59], "Al–Al": [2.57, 2.7]}}, "the first cell": {"vectors, Å": [[3.909, -9.919, 9.845], [3.873, -7.883, -11.748], [13.618, 5.934, 0.007]], "atoms, Å": [["Al", 17.49, -3.92, -9.76], ["Al", 17.7, -5.83, -7.74], ["Al", 17.61, -7.82, -5.8], ["Al", 11.75, -4.06, 7.73], ["Al", 17.56, -9.96, -3.79], ["Al", 19.44, -7.96, -3.8], ["Al", 17.37, -12.0, -1.88], ["Al", 11.71, -6.04, -9.88], ["Al", 13.22, -3.84, -9.8], ["Al", 15.47, -2.09, -9.87], ["Al", 9.64, -9.87, -7.77], ["Al", 11.65, -7.93, -7.82], ["Al", 13.54, -5.79, -7.85], ["Al", 15.59, -3.89, -7.79], ["Al", 9.68, -11.84, -5.82], ["Al", 11.64, -9.88, -5.79], ["Al", 13.61, -7.83, -5.82], ["Al", 15.58, -5.84, -5.9], ["Al", 17.91, -3.93, -5.9], ["Al", 9.71, -13.9, -3.82], ["Al", 11.69, -11.96, -3.78], ["Al", 13.66, -9.93, -3.84], ["Al", 15.6, -7.81, -3.85], ["Al", 17.56, -5.9, -3.85], ["Al", 9.8, -15.79, -1.7], ["Al", 11.7, -13.97, -1.58], ["Al", 13.81, -12.03, -1.9], ["Al", 15.58, -9.93, -1.89], ["Al", 17.5, -7.91, -1.9], ["Al", 17.54, -9.97, 0.02], ["Al", 19.4, -7.99, 0.0], ["Al", 5.86, -7.94, -9.82], ["Al", 10.19, -3.87, -9.81], ["Al", 7.61, -7.88, -7.8], ["Al", 9.71, -5.89, -7.95], ["Al", 13.4, -2.02, -7.86], ["Al", 15.58, -0.01, -7.71], ["Al", 7.38, -9.85, -5.95], ["Al", 9.62, -7.87, -5.87], ["Al", 11.61, -5.86, -5.89], ["Al", 13.51, -3.89, -5.88], ["Al", 15.61, -2.0, -5.85], ["Al", 7.73, -11.87, -3.87], ["Al", 9.53, -9.87, -3.89], ["Al", 11.64, -7.88, -3.86], ["Al", 13.64, -5.86, -3.84], ["Al", 15.64, -3.96, -3.89], ["Al", 7.78, -13.95, -1.85], ["Al", 9.68, -11.9, -1.88], ["Al", 11.68, -9.92, -1.92], ["Al", 13.68, -7.86, -1.92], ["Al", 17.47, -3.96, -1.9], ["Al", 7.67, -15.89, 0.05], ["Al", 11.67, -11.84, 0.04], ["Al", 13.67, -9.95, 0.01], ["Al", 15.56, -7.87, 0.05], ["Al", 17.46, -5.97, 0.0], ["Al", 13.76, -11.96, 1.94], ["Al", 15.5, -9.89, 2.06], ["Al", 17.55, -7.96, 2.07], ["Al", 4.09, -7.9, -7.75], ["Al", 5.88, -5.81, -8.07], ["Al", 7.79, -4.01, -8.12], ["Al", 7.58, -5.93, -5.81], ["Al", 9.66, -4.0, -5.95], ["Al", 11.49, -1.94, -5.8], ["Al", 13.62, -0.02, -5.87], ["Al", 5.89, -9.96, -3.72], ["Al", 7.56, -7.87, -3.94], ["Al", 9.64, -5.87, -3.87], ["Al", 11.59, -3.89, -3.81], ["Al", 13.57, -1.94, -3.85], ["Al", 15.66, 0.08, -4.03], ["Al", 5.91, -11.86, -1.84], ["Al", 9.6, -7.97, -1.99], ["Al", 11.59, -5.87, -1.94], ["Al", 13.68, -3.94, -1.93], ["Al", 15.7, -1.89, -1.97], ["Al", 7.81, -11.95, 0.07], ["Al", 9.65, -9.89, -0.01], ["Al", 11.66, -7.9, 0.01], ["Al", 13.66, -5.89, -0.01], ["Al", 15.61, -3.91, -0.01], ["Al", 7.78, -13.91, 2.05], ["Al", 9.75, -11.93, 1.99], ["Al", 11.76, -9.92, 2.05], ["Al", 13.59, -7.92, 2.08], ["Al", 15.55, -5.95, 2.09], ["Al", 17.52, -3.95, 1.93], ["Al", 15.48, -7.98, 4.04], ["Al", 17.55, -5.97, 4.01], ["Al", 4.16, -5.91, -5.84], ["Al", 5.96, -3.87, -5.84], ["Al", 7.9, -1.94, -5.89], ["Al", 4.13, -7.86, -4.01], ["Al", 7.67, -3.94, -3.65], ["Al", 9.57, -2.03, -3.74], ["Al", 11.51, -0.03, -3.87], ["Al", 13.63, 1.93, -3.97], ["Al", 5.81, -7.97, -1.85], ["Al", 7.61, -5.91, -1.98], ["Al", 11.33, -1.93, -1.82], ["Al", 13.59, 0.02, -1.94], ["Al", 5.86, -9.9, 0.02], ["Al", 7.79, -7.94, -0.01], ["Al", 9.64, -5.9, -0.08], ["Al", 11.51, -3.89, -0.06], ["Al", 13.58, -1.95, -0.05], ["Al", 15.67, -0.03, -0.02], ["Al", 5.86, -11.95, 2.06], ["Al", 7.79, -9.92, 2.09], ["Al", 9.78, -7.95, 2.03], ["Al", 11.64, -5.92, 2.01], ["Al", 13.59, -3.95, 1.96], ["Al", 15.62, -1.99, 1.92], ["Al", 7.78, -11.97, 4.04], ["Al", 9.78, -9.9, 4.09], ["Al", 11.71, -7.98, 4.15], ["Al", 13.56, -5.87, 4.16], ["Al", 15.57, -4.0, 4.01], ["Al", 13.64, -7.94, 5.96], ["Al", 15.62, -5.86, 5.91], ["Al", 4.07, -4.02, -3.87], ["Al", 5.91, -1.99, -3.79], ["Al", 7.9, -0.02, -3.82], ["Al", 4.08, -5.9, -1.99], ["Al", 11.62, 2.06, -1.97], ["Al", 13.56, 4.03, -1.98], ["Al", 5.86, -5.87, 0.03], ["Al", 7.96, -3.69, -0.4], ["Al", 11.45, 0.01, -0.06], ["Al", 13.51, 2.09, -0.01], ["Al", 5.78, -7.93, 1.94], ["Al", 7.82, -5.94, 1.99], ["Al", 9.71, -3.94, 1.97], ["Al", 11.65, -1.97, 1.95], ["Al", 13.58, 0.06, 1.91], ["Al", 5.8, -9.9, 4.03], ["Al", 7.83, -7.94, 4.05], ["Al", 9.85, -6.07, 4.18], ["Al", 11.72, -4.01, 4.13], ["Al", 13.64, -2.04, 3.99], ["Al", 15.56, -0.07, 3.96], ["Al", 5.83, -11.93, 5.9], ["Al", 7.86, -9.89, 5.97], ["Al", 15.55, -2.18, 5.96], ["Al", 11.71, -7.86, 7.78], ["Al", 13.61, -5.86, 7.76], ["Al", 15.54, -4.01, 7.97], ["Al", 1.93, -3.98, -1.97], ["Al", 3.88, -2.01, -2.02], ["Al", 5.9, 0.1, -1.98], ["Al", 3.95, -3.92, -0.06], ["Al", 5.9, -2.0, -0.19], ["Al", 8.08, -0.19, -0.29], ["Al", 9.69, 2.17, -0.09], ["Al", 3.91, -5.95, 1.95], ["Al", 5.87, -3.91, 1.96], ["Al", 7.81, -1.99, 1.88], ["Al", 9.73, -0.04, 1.96], ["Al", 11.56, 2.15, 1.88], ["Al", 3.86, -8.0, 4.03], ["Al", 5.8, -5.95, 3.97], ["Al", 7.81, -3.99, 3.96], ["Al", 9.78, -2.0, 4.03], ["Al", 11.71, 0.06, 3.92], ["Al", 5.75, -7.99, 5.96], ["Al", 7.77, -6.0, 5.95], ["Al", 9.74, -4.01, 5.95], ["Al", 11.79, -1.97, 5.96], ["Al", 5.79, -9.89, 7.86], ["Al", 7.86, -7.9, 7.89], ["Al", 9.85, -6.04, 7.77], ["Al", 1.97, -1.96, -0.07], ["Al", 3.94, 0.04, 0.0], ["Al", 5.92, 2.04, 0.05], ["Al", 1.93, -3.93, 1.93], ["Al", 3.86, -2.03, 1.99], ["Al", 5.82, -0.03, 1.92], ["Al", 3.69, -3.91, 4.02], ["Al", 3.79, -5.92, 5.94], ["Al", 3.82, -8.01, 7.93], ["Al", 17.42, -1.96, -11.7], ["Ni", 15.59, -13.91, -2.11], ["Ni", 19.47, -9.94, -1.89], ["Ni", 15.58, -11.65, 0.07], ["Ni", 7.82, -6.13, -9.73], ["Ni", 5.82, -9.82, -8.01], ["Ni", 11.66, -3.99, -7.76], ["Ni", 5.83, -11.92, -5.71], ["Ni", 15.54, -5.88, -1.87], ["Ni", 9.67, -13.73, 0.07], ["Ni", 5.86, -7.83, -5.88], ["Ni", 7.77, -9.9, -1.9], ["Ni", 13.57, -9.93, 3.94], ["Ni", 5.86, -5.93, -3.84], ["Ni", 9.77, -4.06, -2.06], ["Ni", 17.5, -4.03, 5.92], ["Ni", 5.83, -13.8, 3.93], ["Ni", 5.79, -3.96, -1.87], ["Ni", 7.66, -1.85, -2.1], ["Ni", 9.8, 0.25, -2.04], ["Ni", 3.97, -7.88, -0.05], ["Ni", 9.77, -2.01, 0.25], ["Ni", 9.8, -8.05, 5.94], ["Ni", 11.74, -5.99, 5.93], ["Ni", 13.66, -3.92, 5.98], ["Ni", 11.59, 3.98, -0.13]]}, "run_times": ["relaxations with the learned potential PET-MAD, and not DFT, 4 runs (208 atoms): 49 to 89 s each on 4 vCPUs (AMD EPYC).", "PBEsol test for moments, in VASP, 3 runs (208 atoms): 976 to 1,530 s each on 32 vCPUs (AMD EPYC, Intel Xeon).", "PBEsol relaxation, in VASP, 4 runs (208 atoms): 243 to 2,904 s each on 32 vCPUs (AMD EPYC).", "r²SCAN single point with optical matrix elements, in VASP, 6 runs (208 atoms): 614 to 2,382 s each on 32 vCPUs (AMD EPYC, Intel Xeon).", "PBEsol single point with optical matrix elements, in VASP, 6 runs (208 atoms): 307 to 2,667 s each on 32 vCPUs (AMD EPYC, Intel Xeon).", "LDA single point with optical matrix elements, in VASP, 6 runs (208 atoms): 200 to 1,217 s each on 32 vCPUs (AMD EPYC, Intel Xeon)."]}